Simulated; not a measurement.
{"formula": "Sc3Ir2Zn", "space_group": "P4/mmm", "property": "electric field gradients and quadrupole couplings", "method": {"name": "r²SCAN", "program": "dft", "known_error": "In our tests on 74 crystals, 83 quadrupole couplings of various elements lay typically 10% from the measured ones, and within 25% four times in five, though small ones can be far off."}, "notes": ["Spin–orbit coupling is left out, which can move the gradients at and beside Ir. In our tests it moved some heavy elements' by next to nothing, and Bi's in Bi₂Se₃ by over half."], "caution": "Some of these results are doubtful; see the notes after them.", "structure": {"cell": {"a": 3.197, "c": 10.087}, "sites": [["Sc", "1a", 0, 0, 0], ["Sc", "2g", 0, 0, 0.323], ["Ir", "2h", 0.5, 0.5, 0.1646], ["Zn", "1d", 0.5, 0.5, 0.5]], "relaxed_in": "r²SCAN", "starting_structure": "a calculated one from the Alexandria database"}, "values": {"sites": null}, "ground_state": {"method": "r²SCAN", "program": "dft", "energy_above_hull_meV_per_atom": 3, "magnetic_order": "none"}, "notes_on_the_results": {"notes": ["The gradients are for atoms at rest. Vzz is the tensor's principal value of largest size, in 10²¹ V/m², and η its asymmetry. C_Q is the size of eQVzz/h, for ¹⁹¹Ir, which has spin 3/2 and Q = +816 mb (Stone, IAEA, INDC(NDS)-0833, 2021). A site's number counts its element's sites in the structure's order. None is given as a value, since a gradient at Ir didn't settle.", "The gradient at Ir didn't settle, since its Vzz of about −0.67 changes by 0.30 on a coarser mesh of k-points.", "Vzz at other sites: Sc1 −0.47, Sc2 −0.32, Zn +2.96.", "At another element's site that isn't called unsure, a coarser mesh of k-points may change the gradient by up to a quarter, or by 0.04 × 10²¹ V/m² where it is small."]}, "run_times": {"this_property": ["r²SCAN single point with electric field gradients (6 atoms, 3,888 k-points, 800 eV cutoff): 39 s on 16 vCPUs (AMD EPYC).", "r²SCAN single point with electric field gradients (6 atoms, 1,800 k-points, 800 eV cutoff): 66 s on 4 vCPUs (AMD EPYC).", "Together these used 15 vCPU-minutes."]}}